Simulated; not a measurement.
{"formula": "SnB4O7", "space_group": "Pmn2_1", "property": "electronic permittivity and Born charges", "method": {"name": "HSE06 perturbation theory, with the ions held, on the structure from r²SCAN", "program": "dft", "known_error": "In our tests of HSE06 on 19 crystals without moments, the electronic permittivity was typically 2% from the measured one, and at worst 35% too low."}, "notes": ["Those differ slightly, which adds to the error of any difference between the runs, and can by itself fail a check.", "The indices and the reflectance, at normal incidence, hold well below the gap and above the vibrations, and the polarisability is by Clausius and Mossotti's relation. A single permittivity is a mean over directions, and the single index and the reflectance follow from the mean electronic permittivity. The principal indices are listed lowest first, and the birefringence is their spread.", "Tensors have x along a and y in the plane of a and b, and a Born tensor is that of the atom at its site's listed position, with a row for each direction of the field. An element's sites are numbered in the structure's order.", "The structure's stability wasn't tested in HSE06.", "The values leave out spin–orbit coupling.", "The remaining notes are on the crystal's structure and ground state.", "The measured crystal that matches it was made under high pressure, and may be only metastable at normal pressure.", "The gap in r²SCAN is typically 20 to 30% too narrow, by our tests."], "caution": "Some of these results are doubtful; see the notes after them.", "values": {"electronic_permittivity": 3.65, "refractive_index": 1.91, "principal_refractive_indices": [1.9, 1.913, 1.92], "birefringence": 0.021, "reflectance_below_the_gap": 0.098, "electronic_polarisability_Å3_per_formula_unit": 11.5, "electronic_permittivity_tensor": [[3.69, 0, 0], [0, 3.66, 0], [0, 0, 3.61]], "born_charges_e": [{"site": "Sn", "mean": 3.52, "tensor": [[3.34, 0, 0], [0, 3.76, 0.25], [0, 0.27, 3.46]]}, {"site": "B1", "mean": 2.67, "tensor": [[2.45, 0.19, 0.02], [-0.14, 2.86, 0.17], [0.1, 0.1, 2.7]]}, {"site": "B2", "mean": 2.62, "tensor": [[3.1, -0.21, -0.08], [-0.22, 2.24, 0.08], [-0.14, 0.13, 2.51]]}, {"site": "O1", "mean": -2.02, "tensor": [[-2.34, 0, 0], [0, -2.01, 0.53], [0, 0.52, -1.69]]}, {"site": "O2", "mean": -2.01, "tensor": [[-2.06, -0.05, -0.31], [-0.03, -1.76, -0.45], [-0.18, -0.44, -2.22]]}, {"site": "O3", "mean": -2.12, "tensor": [[-2.25, 0.25, -0.51], [0.35, -2.38, -0.38], [-0.5, -0.3, -1.74]]}, {"site": "O4", "mean": -1.9, "tensor": [[-1.74, -0.36, 0.32], [-0.35, -1.83, -0.14], [0.28, -0.12, -2.13]]}]}, "structure": {"cell": {"a": 10.872, "b": 4.451, "c": 4.237}, "sites": [["Sn", "2a", 0, 0.1705, 0], ["B", "4b", 0.1227, 0.6721, 0.445], ["B", "4b", 0.2489, 0.8238, 0.9143], ["O", "2a", 0, 0.768, 0.3361], ["O", "4b", 0.1382, 0.7273, 0.7744], ["O", "4b", 0.143, 0.3591, 0.3645], ["O", "4b", 0.2189, 0.8713, 0.2684]], "relaxed_in": "r²SCAN", "starting_structure": "a measured one from the Crystallography Open Database"}, "ground_state": {"method": "r²SCAN", "program": "dft", "energy_above_hull_meV_per_atom": 0, "magnetic_order": "none"}, "notes_on_the_results": {"notes": ["The field's k-mesh was a little too coarse. So HSE06's response is corrected by two thirds of the change that r²SCAN shows from that mesh to a converged one, since HSE06's electronic permittivity changed by about that share in our tests. Uncorrected, the mean electronic permittivity is 3.63."]}, "run_times": {"this_property": ["HSE06 single point (24 atoms, 12 k-points): 11 s on 16 vCPUs (AMD EPYC).", "HSE06 DFPT permittivity and Born charges with their ground state (24 atoms, 12 k-points): 4.3 min on 16 vCPUs (AMD EPYC).", "r²SCAN DFPT permittivity and Born charges with their ground state (24 atoms, 12 k-points): 69 s on 4 vCPUs (AMD EPYC).", "r²SCAN DFPT permittivity and Born charges with their ground state (24 atoms, 60 k-points, further k-points of its own for the field's response): 15 s on 16 vCPUs (AMD EPYC).", "Together these used 81 vCPU-minutes."]}}